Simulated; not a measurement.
{"formula": "Ra2CrNpO6", "space_group": "Fm-3m", "property": "relaxed structure and formation energy", "method": {"name": "r²SCAN+U (U = 1 eV on Cr)", "program": "dft", "known_error": "On oxides and halides with a U in our tests, it missed measured formation enthalpies by 0.03 eV per atom and volumes by 1% on average."}, "notes": ["DFT took every step of the relaxation. No distortion of lower symmetry was looked for, except any that an order of spins or orbitals brings, so the crystal may be unstable against one.", "The values with spin–orbit coupling rest on a further run, with no atom moved and the spins started along c. All the others leave it out. With Pa to Cm we haven't tested the coupling's effect on the formation energy against measurement, and it can differ much between functionals and between programs.", "The hull is built from a list of measured and predicted phases of these elements, in the same method. Most of those were relaxed by a learned potential and then loosely by DFT, which in a few left the potential's cell as it was.", "The energies of the metals with a U, and of O₂, F₂ and Cl₂, each have a shift that is fitted to measured formation enthalpies.", "The formation energy is relative to bcc Ra, Cr's fitted energy, α-Np and O₂'s fitted energy.", "Our list of phases has no other structure of this formula, so none was compared.", "Nearly all the compounds of Ra from which the hull is built are copies of like elements' compounds, so a missing competing phase is likelier than usual.", "A partly filled 5f shell has several states in r²SCAN, and a calculation can end in one that is up to 0.1 eV per atom above the lowest, with another gap and another ranking of the magnetic orders.", "The moments on neptunium are the spins alone, without the orbital moment, which opposes the spin and is usually as large or larger. The real moments on neptunium, and their order, may be quite different, or they may vanish.", "Radium and neptunium have no stable isotopes, so this crystal is radioactive.", "Its gap is called direct or indirect in the zone of the magnetic cell, which is twice as large as the crystal's primitive cell and folds its bands. r²SCAN puts the filled 5f levels of neptunium too high and the empty ones too low, so the real gap may be much wider than r²SCAN's, as it was by 1.5 to 2 eV in our tests of three dioxides.", "With spin–orbit coupling a gap in r²SCAN+U is usually too narrow, so it needn't be nearer the real one than the gap without.", "r²SCAN+U can choose the wrong magnetic order, or give one to a crystal that really has none."], "caution": "Some of these results are doubtful; see the notes after them.", "values": {"formation_energy_eV_per_atom": -3.079, "energy_above_hull_meV_per_atom": 0, "band_gap_eV": 1.04, "gap_is_direct": true, "least_direct_gap_eV": 1.04, "density_g_per_cm3": 9.38, "volume_Å3_per_atom": 14.81, "magnetic_order": "antiferromagnetic", "kind_of_order_is_decided_in_this_method": true, "net_moment_μB_per_formula_unit": 0.0, "formation_energy_with_spin_orbit_eV_per_atom": -3.094, "band_gap_with_spin_orbit_eV": 0.78, "dimensions_of_bonding": 3, "is_polar": false, "nearest_neighbours_Å": {"Cr–O": 2.04, "Np–O": 2.16, "Ra–O": 2.97}, "neighbours": {"Ra": "12 O at 2.97 Å [RaO₁₂ cuboctahedron]", "Cr": "6 O at 2.04 Å [CrO₆ octahedron]", "Np": "6 O at 2.16 Å [NpO₆ octahedron]", "O": "1 Cr at 2.04 Å, 1 Np at 2.16 Å and 4 Ra at 2.97 Å"}, "shortest_distances_of_other_pairs_Å": {"Ra–Cr": 3.64, "Ra–Np": 3.64}, "lowest_mixture_of_other_formulas": [{"formula": "Ra2NpO5", "space_group": "C2/c", "share_of_atoms": 0.4, "formation_energy_eV_per_atom": -3.247, "structure_is_by_analogy": true}, {"formula": "RaCr2O4", "space_group": "Pmmn", "share_of_atoms": 0.35, "formation_energy_eV_per_atom": -2.54, "structure_is_by_analogy": true}, {"formula": "RaNpO3", "space_group": "Pnma", "share_of_atoms": 0.25, "formation_energy_eV_per_atom": -3.462, "structure_is_by_analogy": true}], "energy_above_that_mixture_meV_per_atom": -26}, "structure": {"cell": {"a": 8.399}, "sites": [["Ra", "8c", 0.25, 0.25, 0.25], ["Cr", "4a", 0, 0, 0], ["Np", "4b", 0.5, 0.5, 0.5], ["O", "24e", 0.2434, 0, 0]], "relaxed_in": "r²SCAN+U (U = 1 eV on Cr)", "before_relaxation": {"source": "a guess, made by putting other elements into another crystal's structure, with its cell estimated from like compounds, by learned potentials and a fit to DFT's volumes", "space_group": "Fm-3m", "cell": {"a": 8.399}, "sites": [["Ra", "8c", 0.25, 0.25, 0.25], ["Cr", "4a", 0, 0, 0], ["Np", "4b", 0.5, 0.5, 0.5], ["O", "24e", 0.2425, 0, 0]]}}, "notes_on_the_results": {"notes": ["Through its 12 O, Ra shares faces with 6 Ra, 4 Cr and 4 Np, and corners with 12 Ra. Through its 6 O, Cr shares faces with 8 Ra, and corners with 6 Np. Through its 6 O, Np shares faces with 8 Ra, and corners with 6 Cr.", "The relaxed crystal is itself among the listed phases, one built by analogy with a form of Ba₂CrUO₆.", "The starting structure's symmetry leaves electrons in a partly filled degenerate level, so strains that split it were tried too, and led to this state.", "A distortion to a lower symmetry strains the crystal by up to 0.9% and shifts atoms by up to 0.03 Å, which is averaged out in the structure that is given. Before that averaging, Np has 6 O (4 at 2.13 and 2 at 2.21 Å); Cr has 6 O (2 at 2.03 and 4 at 2.05 Å).", "Occupations of the d shells' natural orbitals, out of 1 for each spin, with U = 1 eV on Cr: Cr, majority 0.98 × 3, 0.32, 0.30 and minority 0.24, 0.23, 0.10, 0.09 × 2."]}, "run_times": {"relaxation_and_ground_state": ["r²SCAN+U single point, 26 runs: from 15 s (10 atoms, 5×5×5 k-mesh, spin-polarised, light settings) to 2.2 min (20 atoms, 64 k-points, spin-polarised, light settings) on 4 vCPUs (Intel Xeon), summing to 19 min.", "r²SCAN+U single point, 24 runs (spin-polarised): from 8 s (10 atoms, 128 k-points, light settings) to 3.9 min (20 atoms, 338 k-points) on 16 vCPUs, summing to 24 min.", "r²SCAN+U search for the lowest filling of the orbitals (10 atoms, 16 k-points, spin-polarised, light settings): 4.0 min on 4 vCPUs (Intel Xeon).", "r²SCAN+U relaxation, 7 runs (spin-polarised): from 35 s to 3.7 min (both of those: 20 atoms, 196 k-points, 2 steps) on 16 vCPUs, summing to 12 min.", "r²SCAN+U single point with band energies, 3 runs (20 atoms, spin-polarised): from 55 s (24 k-points, bands at 12 k-points) to 2.9 min (147 k-points, bands at 82 k-points) on 16 vCPUs (Intel Xeon), summing to 5.5 min.", "r²SCAN+U+SOC single point with band energies, 2 runs (20 atoms, 24 k-points): 4.6 min (bands at 12 k-points) and 29 min (with a search for the band edges over many further k-points) on 16 vCPUs.", "Together these used 22 vCPU-hours."]}}